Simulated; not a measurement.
{"material": "amorphous In₃₆Al₂₇Si₂₃Sn₁₄ oxide", "family": "amorphous oxide semiconductors", "design": {"base": "In", "second": "Al", "second_percent": 27, "third": "Sn", "third_percent": 14, "fourth": "Si", "fourth_percent": 23}, "nominal_atomic_percent": {"Al": 10.06, "In": 13.41, "O": 62.76, "Si": 8.57, "Sn": 5.21}, "method": "One cell of this glass, which learned potentials quenched from the melt and DFT then relaxed. One cell's values scatter about the glass's. Springs kept the hot anions from pairing. So fast a quench leaves more disorder than a real glass has, and the composition may really crystallise or unmix. VASP then calculated the cells in r²SCAN+rVV10 at one k-point, without spin. A cell counts as relaxed if no force is over 0.15 eV/Å. A learned potential proposes how the ions follow a strain or a field, and directions in which it slides are pinned. That can leave one cell's modulus a fifth too high. The moduli are Voigt's averages, an upper bound. Neighbours are counted within 1.32 times the cation's usual distance to its three nearest anions, and their means are over the cations. The mean bond length averages each kind of bond's median. The formation energy is from the elements' crystals and molecules, whose runs had their own cutoff and k-meshes, with no correction. The electrons' responses are plain r²SCAN's. The spectrum is of independent electrons on a finer mesh, with the empty bands raised by HSE06's shift. Tauc's line is fitted where α is 30,000 to 200,000 per cm, and no gap is given where it ends well below the cells' lowest transitions. The index is at 633 nm, from ε∞ in a finite field, with that spectrum's dispersion.", "check_against_measurements": {"summary": "Against measurements on dense films and bulk glasses of oxides and oxynitrides, this method's mean error, and its root-mean-square error in a change, were: density 1% low and 5% (45 cases); Young's modulus 18% low and 21% (29 cases); index 1% high and 3% (34 cases); dielectric constant κ 3% low and 37% (76 cases); Tauc gap 13% low and 23% (31 cases, and 1 with no value). Over amorphous materials of all sorts, they were 1% high and 2% for 50 bond lengths, and 1% high and 13% for 53 coordination numbers. No formation energy or thermal conductivity was compared.", "properties": {"density": {"bar": "met", "least_change_taken_as_resolved": "12%"}, "Young's modulus": {"bar": "missed, with an error in a change of 21% (23% among films), against a bar of 11% and 64% for predicting no change", "least_change_taken_as_resolved": "26%"}, "refractive index": {"bar": "missed, with an error in a change of 4.1% among films, against a bar of 3.5% and 19% for predicting no change", "least_change_taken_as_resolved": "7%"}, "dielectric constant κ": {"bar": "missed, with an error in a change of 37% (45% among films), against a bar of 15% and 90% for predicting no change", "least_change_taken_as_resolved": "57%"}, "mean bond length": {"bar": "missed, with an error in a change of 2.7% among films, against a bar of 2% and 22% for predicting no change", "least_change_taken_as_resolved": "4%"}, "mean coordination number": {"bar": "missed, with an error in a change of 13% (15% among films), against a bar of 10% and 69% for predicting no change", "least_change_taken_as_resolved": "17%"}}}, "atoms_in_the_cell": {"Al": 11, "In": 13, "O": 64, "Si": 9, "Sn": 5}, "density_g_per_cm3": 4.674, "youngs_modulus_gpa": 77.371, "mean_coordination": 4.921, "mean_bond_length_angstrom": 1.935, "formation_energy_ev_per_atom": -2.45, "bulk_modulus_gpa": 84.043, "shear_modulus_gpa": 28.729, "failures": [], "structure_from_the_learned_potential": {"cubic_cell_side_angstrom": 10.952, "positions_angstrom": {"Al": [[8.116, 2.593, 7.787], [4.405, 8.235, 1.138], [5.198, 1.936, 9.725], [8.3, 5.921, 0.48], [8.833, 9.753, 9.616], [7.455, 5.152, 5.655], [2.052, 0.953, 9.806], [7.671, 5.651, 8.283], [4.583, 4.897, 8.336], [9.529, 0.956, 6.107], [9.636, 7.234, 2.427]], "In": [[6.463, 10.748, 0.449], [1.43, 8.236, 6.282], [3.72, 9.687, 8.774], [5.467, 7.417, 6.209], [6.577, 10.51, 7.322], [10.135, 7.146, 9.162], [1.8, 6.708, 2.817], [8.757, 8.231, 6.061], [5.495, 9.852, 3.753], [1.176, 8.716, 0.132], [3.36, 0.628, 1.623], [6.304, 7.899, 9.514], [4.231, 4.997, 0.303]], "O": [[4.773, 10.048, 1.441], [8.987, 0.484, 9.847], [10.178, 10.796, 2.512], [7.073, 10.59, 2.612], [5.956, 5.917, 8.733], [4.017, 6.091, 6.892], [5.328, 8.814, 7.757], [9.511, 3.665, 3.618], [6.124, 5.95, 4.746], [10.345, 8.998, 10.0], [2.696, 7.78, 1.308], [4.506, 8.469, 10.323], [2.367, 1.239, 5.473], [3.385, 2.411, 2.512], [8.69, 1.318, 4.43], [1.604, 10.49, 1.58], [3.543, 1.484, 10.64], [3.344, 5.686, 9.427], [2.124, 10.159, 9.968], [0.185, 0.808, 6.832], [0.281, 8.388, 2.286], [4.958, 7.934, 2.965], [9.203, 2.361, 0.564], [7.051, 3.412, 4.897], [7.54, 4.356, 0.318], [9.539, 5.414, 8.169], [3.421, 4.206, 4.424], [9.44, 2.851, 6.413], [2.573, 0.946, 8.108], [9.834, 6.7, 0.729], [4.761, 3.692, 9.751], [2.693, 4.955, 1.928], [7.38, 4.221, 7.227], [5.109, 4.435, 2.351], [7.46, 6.708, 6.797], [1.404, 5.611, 7.624], [8.07, 6.623, 9.779], [10.555, 7.847, 7.047], [10.76, 5.987, 3.197], [5.525, 0.686, 5.79], [6.307, 2.268, 8.233], [1.204, 10.039, 4.215], [6.589, 9.07, 5.374], [5.436, 0.116, 9.313], [1.515, 3.12, 7.156], [5.413, 6.641, 0.844], [3.665, 10.763, 3.697], [4.198, 3.672, 6.997], [2.157, 6.798, 4.886], [1.074, 6.791, 9.992], [0.468, 4.613, 5.37], [7.441, 2.63, 2.44], [9.031, 5.664, 5.127], [7.9, 6.347, 2.188], [0.515, 1.661, 10.178], [8.124, 0.936, 7.169], [8.08, 9.123, 8.123], [9.368, 10.178, 5.527], [2.931, 9.642, 6.058], [2.451, 7.978, 8.128], [7.535, 9.191, 10.725], [6.501, 1.891, 0.149], [9.462, 2.883, 8.954], [8.945, 8.274, 3.733]], "Si": [[3.604, 3.919, 2.867], [2.587, 10.698, 4.885], [10.21, 4.948, 4.319], [2.139, 6.546, 8.804], [9.87, 1.793, 10.136], [1.626, 1.49, 6.909], [7.683, 2.851, 0.851], [0.58, 9.978, 2.698], [8.193, 2.743, 3.854]], "Sn": [[2.562, 5.015, 5.963], [10.712, 4.073, 7.321], [6.019, 6.23, 2.781], [8.694, 10.288, 3.665], [5.638, 2.54, 6.325]]}}, "structure_relaxed_by_dft": {"cubic_cell_side_angstrom": 10.914, "positions_angstrom": {"Al": [[8.007, 2.57, 7.69], [4.403, 8.258, 1.122], [5.163, 1.925, 9.648], [8.29, 5.928, 0.487], [8.789, 9.707, 9.637], [7.446, 5.131, 5.665], [2.013, 0.963, 9.751], [7.662, 5.639, 8.286], [4.599, 4.898, 8.284], [9.49, 0.919, 6.089], [9.64, 7.178, 2.447]], "In": [[6.473, 10.742, 0.464], [1.435, 8.209, 6.254], [3.694, 9.67, 8.752], [5.481, 7.445, 6.153], [6.53, 10.519, 7.3], [10.133, 7.117, 9.151], [1.819, 6.672, 2.787], [8.755, 8.201, 6.097], [5.409, 9.931, 3.788], [1.173, 8.69, 0.155], [3.302, 0.637, 1.551], [6.301, 7.917, 9.455], [4.371, 5.008, 0.27]], "O": [[4.74, 10.054, 1.397], [8.883, 0.472, 9.931], [10.025, 10.702, 2.483], [7.004, 10.551, 2.611], [5.95, 5.928, 8.744], [4.085, 6.069, 6.835], [5.29, 8.834, 7.686], [9.469, 3.615, 3.6], [6.152, 5.956, 4.734], [10.326, 8.985, 9.972], [2.705, 7.787, 1.318], [4.481, 8.43, 10.259], [2.335, 1.275, 5.466], [3.568, 2.413, 2.43], [8.609, 1.274, 4.432], [1.521, 10.505, 1.584], [3.502, 1.538, 10.545], [3.363, 5.653, 9.394], [2.133, 10.145, 9.997], [0.171, 0.716, 6.814], [0.281, 8.345, 2.309], [4.943, 7.974, 2.992], [9.173, 2.438, 0.575], [7.006, 3.398, 4.895], [7.461, 4.392, 0.339], [9.533, 5.379, 8.173], [3.548, 4.116, 4.436], [9.386, 2.808, 6.365], [2.577, 0.848, 8.06], [9.855, 6.65, 0.743], [4.837, 3.689, 9.672], [2.766, 4.953, 1.944], [7.339, 4.225, 7.239], [5.194, 4.486, 2.339], [7.452, 6.695, 6.793], [1.448, 5.583, 7.574], [8.081, 6.621, 9.757], [10.546, 7.807, 7.059], [10.755, 5.926, 3.213], [5.482, 0.667, 5.615], [6.161, 2.181, 8.007], [1.109, 10.069, 4.214], [6.618, 9.103, 5.327], [5.433, 0.115, 9.298], [1.432, 3.023, 7.316], [5.451, 6.7, 0.854], [3.557, 10.769, 3.621], [4.053, 3.65, 6.995], [2.168, 6.761, 4.857], [1.107, 6.775, 9.961], [0.537, 4.481, 5.341], [7.378, 2.606, 2.433], [9.068, 5.565, 5.194], [7.921, 6.335, 2.202], [0.462, 1.654, 10.091], [8.119, 0.88, 7.186], [8.02, 9.082, 8.148], [9.35, 10.113, 5.522], [2.925, 9.612, 5.967], [2.471, 7.956, 8.081], [7.512, 9.129, 10.76], [6.486, 1.917, 0.104], [9.314, 2.842, 8.908], [8.93, 8.187, 3.769]], "Si": [[3.707, 3.918, 2.843], [2.516, 10.698, 4.84], [10.215, 4.866, 4.32], [2.164, 6.519, 8.767], [9.775, 1.801, 10.107], [1.586, 1.442, 6.919], [7.631, 2.878, 0.849], [0.504, 9.955, 2.693], [8.138, 2.706, 3.848]], "Sn": [[2.605, 5.014, 5.917], [10.649, 4.024, 7.297], [6.041, 6.3, 2.787], [8.584, 10.184, 3.697], [5.421, 2.53, 6.141]]}}, "run_times": ["melt and quench on the learned potential PET-MAD-S 1.6 (with VASP's single points, to correct its pressure), 6 runs (99 to 102 atoms): 2,763 to 4,845 s each on 16 vCPUs (AMD EPYC, Intel Xeon).", "r²SCAN+rVV10 relaxation in VASP, 6 runs (99 to 102 atoms): 516 to 4,507 s each on 16 vCPUs (AMD EPYC, Intel Xeon).", "r²SCAN response to a field in VASP, 4 runs (99 to 102 atoms): 898 to 2,248 s each on 16 vCPUs (AMD EPYC, Intel Xeon).", "r²SCAN+rVV10 force constants in VASP, 4 runs (99 to 102 atoms): 571 to 1,429 s each on 16 vCPUs (AMD EPYC, Intel Xeon).", "r²SCAN+rVV10 elastic constants in VASP, with no result: 983 s on 16 vCPUs (Intel Xeon).", "HSE06 levels in VASP, 4 runs (99 to 102 atoms): 131 to 280 s each on 16 vCPUs (AMD EPYC, Intel Xeon).", "r²SCAN optical spectrum in VASP, 4 runs (99 to 102 atoms): 1,244 to 1,596 s each on 16 vCPUs (AMD EPYC).", "r²SCAN+rVV10 elastic constants in VASP, 5 runs (99 to 102 atoms): 1,428 to 1,815 s each on 16 vCPUs (AMD EPYC)."]}